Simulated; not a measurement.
{"formula": "Cs2CaYbAs2", "space_group": "P-4m2", "property": "electric field gradients and quadrupole couplings", "method": {"name": "r²SCAN+rVV10", "program": "dft", "known_error": "In our tests on 74 crystals, 83 quadrupole couplings of various elements lay typically 10% from the measured ones, and within 25% four times in five, though small ones can be far off."}, "notes": ["The gradients are for atoms at rest. Vzz is the tensor's principal value of largest size. A coupling is the size of eQVzz/h, for the isotope's tabulated quadrupole moment Q (Stone, IAEA, INDC(NDS)-0833, 2021).", "Spin–orbit coupling is left out, which can move the gradients at and beside Yb. In our tests it moved some heavy elements' by next to nothing, and Bi's in Bi₂Se₃ by over half.", "The remaining notes are on the crystal's structure and ground state.", "r²SCAN binds trivalent Yb too weakly, by about 0.6 eV for each Yb atom beyond its usual error, and divalent YbCl₂ by 0.4, in our tests against measurement."], "caution": "Some of these results are doubtful; see the notes after them.", "values": {"sites": {"Cs": {"Vzz_1e21_V_per_m2": -2.84, "asymmetry": 0.12, "isotope": "133Cs", "quadrupole_coupling_size_MHz": 0.235, "highest_NQR_line_MHz": 0.05}, "Ca": {"Vzz_1e21_V_per_m2": 2.4, "asymmetry": 0.0, "isotope": "43Ca", "quadrupole_coupling_size_MHz": 2.36, "highest_NQR_line_MHz": 0.506}, "Yb": {"Vzz_1e21_V_per_m2": null}, "As": {"Vzz_1e21_V_per_m2": 2.89, "asymmetry": 0.08, "Vzz_axis": "along c", "isotope": "75As", "quadrupole_coupling_size_MHz": 21.8, "highest_NQR_line_MHz": 10.9}}}, "structure": {"cell": {"a": 5.116, "c": 8.222}, "sites": [["Cs", "2g", 0, 0.5, 0.3747], ["Ca", "1a", 0, 0, 0], ["Yb", "1b", 0.5, 0.5, 0], ["As", "2g", 0, 0.5, 0.8237]], "relaxed_in": "r²SCAN+rVV10", "starting_structure": "a calculated one from the Open Quantum Materials Database"}, "ground_state": {"method": "r²SCAN+rVV10", "program": "dft", "energy_above_hull_meV_per_atom": 6, "magnetic_order": "none"}, "notes_on_the_results": {"notes": ["In 10²¹ V/m², Vzz comes out as +12.8 (asymmetry 0.00) at Yb. That isn't given as a value, since the f shell may be partly filled, and this calculation can't be relied on for which of its orbitals are filled.", "By Löwdin's projections, As's p orbital along the axis of Vzz holds 1.33 electrons, and the two across it 1.38 each on average. These counts move charge from anions to cations, so they compare only between sites with like neighbours, and to about 0.03 electron. In our tests an imbalance of under 0.2 electron followed the gradient poorly.", "At Cs and Ca, a coarser mesh of k-points may change the gradient by up to a quarter, or by 0.04 × 10²¹ V/m² where it is small.", "The remaining notes are on the crystal's structure and ground state.", "r²SCAN puts ytterbium's filled 4f states too high, which often closes a gap. In that functional the crystal's electrons nearly fill whole bands, so the real one may well be a semiconductor.", "Spin–orbit coupling takes the ground state's density of states at the Fermi level from 0.22 to 6.60 per eV per atom. So large a change may come from a sharp peak, and is then unreliable."]}, "run_times": {"this_property": ["r²SCAN+rVV10 single point with electric field gradients (6 atoms, 1,792 k-points): 32 s on 16 vCPUs (Intel Xeon).", "r²SCAN+rVV10 single point with electric field gradients (6 atoms, 968 k-points): 78 s on 4 vCPUs (Intel Xeon).", "r²SCAN+rVV10 single point (6 atoms, 392 k-points): 53 s on 4 vCPUs (Intel Xeon).", "Together these used 17 vCPU-minutes."]}}